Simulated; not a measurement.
{"formula": "RuSi4P4", "space_group": "P1", "property": "quasiparticle band gap", "method": {"name": "G₀W₀ from r²SCAN, without phonons or spin–orbit coupling, but for the values that name the coupling", "program": "dft", "known_error": "In our tests on nine compounds of Fe, Co, Ni, Ru or Pt without moments, whose gaps are under 3 eV, G₀W₀ from r²SCAN missed the measured gap by 0.25 eV on average, and was usually too wide."}, "notes": ["For the gap with spin–orbit coupling, each band edge is moved as the coupling moves it in r²SCAN.", "The DFT code gives the quasiparticle levels, and our own scripts extrapolate them in plane waves and k-points and interpolate them onto a denser mesh of k-points.", "Coordinates of k are in the reciprocal axes of the conventional cell."], "caution": "Some of these results are doubtful; see the notes after them.", "values": {"band_gap_eV": 1.96, "gap_type": "indirect", "valence_top_at": "Γ", "conduction_bottom_at": "near k = (0.09, 0.38, 0.5)", "least_direct_gap_eV": 2.38, "least_direct_gap_at": "near k = (0.04, 0.02, −0.35)", "numerical_error_eV": 0.07, "quasiparticle_weight_at_valence_top": 0.75, "quasiparticle_weight_at_conduction_bottom": 0.78, "gap_between_the_same_states_in_r²SCAN_eV": 1.66, "gap_between_the_same_states_with_bare_exchange_eV": 7.7, "band_gap_with_spin_orbit_eV": 1.94, "least_direct_gap_with_spin_orbit_eV": 2.37}, "measured": ["Measured: band gap 1.9 eV (powder, diffuse reflectance).", "Measured: optical gap 1.9 eV (at an unstated temperature, by diffuse reflectance)."], "structure": {"cell": {"a": 4.952, "b": 5.652, "c": 6.181, "alpha": 85.5, "beta": 68.24, "gamma": 70.65}, "sites": [["Ru", "1a", 0, 0, 0], ["Si", "1a", 0.2375, 0.3455, 0.4333], ["Si", "1a", 0.3599, 0.5967, 0.8812], ["Si", "1a", 0.6713, 0.777, 0.2267], ["Si", "1a", 0.845, 0.974, 0.6902], ["P", "1a", 0.1609, 0.0181, 0.3199], ["P", "1a", 0.3425, 0.2297, 0.7592], ["P", "1a", 0.6209, 0.4132, 0.1237], ["P", "1a", 0.7677, 0.6447, 0.5643]], "relaxed_in": "r²SCAN", "starting_structure": "a calculated one from the Materials Project"}, "ground_state": {"method": "r²SCAN", "program": "dft", "energy_above_hull_meV_per_atom": 0, "band_gap_eV": 1.66, "magnetic_order": "none"}, "notes_on_the_results": {"notes": ["Those differ slightly, which adds to the error of any difference between the runs, and can by itself fail a check.", "On 64 k-points, with the screening and the empty bands cut off at 100 eV, G₀W₀'s gap is an unconverged 1.76 eV. Extrapolating the mesh, from 32 and 64 points, changes that by 0.00 eV. Extrapolating the basis, by runs with harder PAW files and cutoffs of up to 260 eV on a coarser mesh, and by a remainder that is fitted to higher cutoffs in small cells, changes it by +0.20 eV. An edge lies between the mesh's points, where the correction is interpolated. The numerical error is about ±0.07 eV, mostly from the basis."]}, "run_times": {"this_property": ["G₀W₀@r²SCAN quasiparticle energies with their ground state, 2 runs (9 atoms, 370 bands, 100 eV screening cutoff): 10 s (4 k-points) and 49 s (32 k-points) on 4 vCPUs (AMD EPYC).", "G₀W₀@r²SCAN quasiparticle energies with their ground state (9 atoms, 4×4×4 k-mesh, 370 bands, 100 eV screening cutoff): 37 s on 16 vCPUs (AMD EPYC).", "G₀W₀@r²SCAN quasiparticle energies with their ground state, 3 runs (9 atoms, 4 k-points): from 34 s (396 bands, 105 eV screening cutoff) to 6.4 min (1,467 bands, 260 eV screening cutoff) on 4 vCPUs (AMD EPYC), summing to 8.6 min.", "r²SCAN single point with band energies, 2 runs (9 atoms, 75 k-points): 7 s (bands at 2 k-points) and 9 s (bands at 26 k-points) on 4 vCPUs (AMD EPYC).", "r²SCAN+SOC single point with band energies (9 atoms, 75 k-points, with a search for the band edges over many further k-points): 12 s on 16 vCPUs (AMD EPYC).", "Together these used 52 vCPU-minutes."]}}